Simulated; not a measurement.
{"formula": "PbCdMnF6", "space_group": "P-31c", "property": "electric field gradients and quadrupole couplings", "method": {"name": "r²SCAN+U (U = 1.7 eV on Mn)", "program": "dft", "known_error": "In our tests on 74 crystals, none a known magnet or with a U, 83 quadrupole couplings lay typically 10% from the measured ones, but small ones can be far off, and in four salts with nearly degenerate d orbitals Fe's Mössbauer splittings were mostly 1.6 to 3 times too large."}, "notes": ["The gradients are for atoms at rest. Vzz is the tensor's principal value of largest size. A coupling is the size of eQVzz/h, for the isotope's tabulated quadrupole moment Q (Stone, IAEA, INDC(NDS)-0833, 2021).", "Spin–orbit coupling is left out, which can move the gradients at and beside Pb. In our tests it moved some heavy elements' by next to nothing, and Bi's in Bi₂Se₃ by over half.", "We haven't compared a gradient at Pb with measurement, so the known error doesn't cover it.", "The gradients are those of the magnetic state, whose order, uneven filling of the orbitals or slight distortion can give a site a gradient or an asymmetry that the structure's symmetry forbids. Where it makes a site's atoms differ, the largest is given. An NQR line leaves out the hyperfine field of that order, which would split it.", "The remaining notes are on the crystal's structure and ground state.", "In our tests on five chlorides and bromides, the gap in r²SCAN with a U was up to 1.5 eV too narrow. We have tested no fluoride, whose gap may be several eV too narrow.", "With spin–orbit coupling a gap in r²SCAN+U is usually too narrow, so it needn't be nearer the real one than the gap without.", "r²SCAN+U can choose the wrong magnetic order, or give one to a crystal that really has none."], "caution": "The crystal's structure or ground state is in some doubt; see the notes after the results.", "structure": {"cell": {"a": 5.743, "c": 10.176}, "sites": [["Pb", "2b", 0, 0, 0], ["Cd", "2c", "1/3", "2/3", 0.25], ["Mn", "2d", "2/3", "1/3", 0.25], ["F", "12i", 0.0146, 0.3611, 0.6385]], "relaxed_in": "r²SCAN+U (U = 1.7 eV on Mn)", "starting_structure": "a calculated one from the Alexandria database"}, "values": {"sites": {"Pb": {"Vzz_1e21_V_per_m2": 0.42, "asymmetry": 0.0}, "Cd": {"Vzz_1e21_V_per_m2": 4.67, "asymmetry": 0.0}, "Mn": {"Vzz_1e21_V_per_m2": 1.49, "asymmetry": 0.0, "Vzz_axis": "along c", "isotope": "55Mn", "quadrupole_coupling_size_MHz": 11.9, "highest_NQR_line_MHz": 3.56}, "F": {"Vzz_1e21_V_per_m2": -5.51, "asymmetry": 0.26}}}, "ground_state": {"method": "r²SCAN+U", "program": "dft", "energy_above_hull_meV_per_atom": 46, "magnetic_order": "ferromagnetic", "kind_of_order_is_decided_in_this_method": false}, "notes_on_the_results": {"notes": ["By Löwdin's projections, Mn's d orbitals hold 5.19 electrons, and dxy + dx²−y² − (dxz + dyz)/2 − dz² is +0.01, with z along the axis of Vzz. These counts move charge from anions to cations, so they compare only between sites with like neighbours, and to about 0.03 electron. A positive imbalance makes Vzz more positive, but uneven p orbitals, which aren't counted, often outweigh it.", "The remaining notes are on the crystal's structure and ground state.", "The magnetic order is undecided, since the lowest states are too close to rank with confidence.", "The gap depends on the order: in r²SCAN+U and on the same k-points, another state, with opposed spins and no net moment, has a gap that is 0.20 eV wider."]}, "run_times": {"this_property": ["r²SCAN+U single point with electric field gradients (18 atoms, 196 k-points, spin-polarised): 33 s on 16 vCPUs (Intel Xeon).", "r²SCAN+U single point (18 atoms, 196 k-points, spin-polarised): 26 s on 16 vCPUs (Intel Xeon).", "Together these used 16 vCPU-minutes."]}}